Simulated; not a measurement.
{"formula": "Fe5Co3", "space_group": "Cmmm", "property": "plasma frequency and Fermi velocity", "method": {"name": "r²SCAN", "program": "The DFT code and BoltzTraP2 26.3.1", "known_error": "In our tests on 28 metals, its plasma frequencies missed the measured ones by 13% in the median and were mostly too high, most of all in the magnets Fe and FeSn, at 1.7 and 2.6 times the measured."}, "notes": ["BoltzTraP2 interpolated the bands from 943 irreducible k-points. The sums over the Fermi surface are at 300 K, without spin–orbit coupling. The plasma frequency is Drude's, unscreened. All electrons are taken to have one mean free path λ, which isn't calculated. Correlations that make electrons heavier are left out.", "These are the figures of the magnetic order that is given, and can change much with that order.", "The remaining notes are on the crystal's structure and ground state.", "r²SCAN can give a metal moments that are too large, or that the real one lacks, and can choose the wrong order."], "structure": {"cell": {"a": 5.671, "b": 8.023, "c": 4.01}, "sites": [["Fe", "2a", 0, 0, 0], ["Fe", "4e", 0.25, 0.25, 0], ["Fe", "4h", 0.2509, 0, 0.5], ["Co", "2b", 0.5, 0, 0], ["Co", "4j", 0, 0.2501, 0.5]], "relaxed_in": "r²SCAN", "starting_structure": "a calculated one from the Alexandria database"}, "values": {"plasma_frequency_eV": 5.87, "rms_fermi_velocity_1e5_m_per_s": 7.55, "resistivity_times_mean_free_path_1e-16_ohm_m2": 14.0, "lowest_plasma_frequency_eV": 5.77, "highest_plasma_frequency_eV": 6.04, "resistivity_times_mean_free_path_along_best_axis_1e-16_ohm_m2": 13.3, "resistivity_times_mean_free_path_along_worst_axis_1e-16_ohm_m2": 14.5, "spin_polarisation_of_current_percent": 94}, "ground_state": {"method": "r²SCAN", "program": "dft", "energy_above_hull_meV_per_atom": 0, "magnetic_order": "ferromagnetic"}, "notes_on_the_results": {"notes": ["The plasma frequency is 6.04 eV along a, 5.79 along b and 5.77 along c, with a root mean square of 5.87.", "The resistivity times λ is 13.3 × 10⁻¹⁶ Ω m² along a, 14.1 along b and 14.5 along c, with a harmonic mean of 14.0.", "The mean plasma frequency is 5.78 eV for the majority spin and 0.99 eV for the minority spin, which add in squares. In these sums the two spins have 0.13 and 0.13 states per eV and atom, with root-mean-square velocities of 10.5 and 1.81 × 10⁵ m/s. With one relaxation time, the current's spin polarisation is 94%, in favour of the majority spin."]}, "run_times": {"this_property": ["r²SCAN single point with band energies, 7 runs (8 atoms, 864 k-points, spin-polarised): from 18 s (bands at 144 k-points) to 26 s (bands at 347 k-points) on 16 vCPUs (AMD EPYC), summing to 2.5 min.", "BoltzTraP2, band interpolation and Boltzmann transport, 3 runs (8 atoms, 15 bands): from 18 s (144 irreducible k-points) to 30 s (943 irreducible k-points) on 4 vCPUs (AMD EPYC), summing to 69 s.", "Together these used 44 vCPU-minutes."]}}